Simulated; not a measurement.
{"formula": "CsPbI3", "space_group": "Pnma", "property": "band gap", "method": {"name": "HSE06, without phonons or spin–orbit coupling, but for the values that name the coupling", "program": "dft", "known_error": "In our tests on 56 compounds of Tl, Pb or Bi, HSE06 without spin–orbit coupling missed the measured gap by 0.5 eV on average, and was usually too wide."}, "notes": ["The change that spin–orbit coupling makes to the gap is from HSE06 made self-consistent with it.", "HSE06's band edges weren't searched for again with the coupling, so its gap with that may really be narrower.", "If this is a halide perovskite, its gap with the coupling is far too narrow: in our tests by 0.5 eV with germanium, and in static cubic cells by 1.1 to 2.1 with tin and 1.5 with lead.", "The remaining notes are on the crystal's structure and ground state.", "A real form can lie above another if it is made at high pressure or temperature. DFT can also misrank two forms, as r²SCAN puts rutile above anatase, and hcp Co above bcc."], "caution": "The crystal's structure or ground state is in some doubt; see the notes after the results.", "values": {"band_gap_eV": 2.31, "gap_type": "direct", "valence_top_at": "Γ", "conduction_bottom_at": "Γ", "least_direct_gap_eV": 2.31, "band_gap_with_spin_orbit_eV": 1.18, "least_direct_gap_with_spin_orbit_eV": 1.18}, "structure": {"cell": {"a": 9.057, "b": 12.462, "c": 8.275}, "sites": [["Cs", "4c", 0.09, 0.25, 0.4608], ["Pb", "4a", 0, 0, 0], ["I", "4c", 0.4975, 0.25, 0.5826], ["I", "8d", 0.1898, 0.5392, 0.6788]], "relaxed_in": "r²SCAN+rVV10", "starting_structure": "a measured one from the Crystallography Open Database"}, "ground_state": {"method": "r²SCAN+rVV10", "program": "dft", "energy_above_hull_meV_per_atom": 26, "band_gap_eV": 2.06, "band_gap_with_spin_orbit_eV": 0.98, "magnetic_order": "none"}, "notes_on_the_results": {"notes": ["The remaining notes are on the crystal's structure and ground state.", "The crystal lies 26 meV per atom above another structure of this formula, a measured one (COD 4127358) in space group Pnma too but with its atoms arranged differently.", "The ground state's band edges weren't searched for again with spin–orbit coupling, so its gap with that may be too wide."]}, "run_times": {"this_property": ["HSE06 single point with band energies (20 atoms, 8 k-points, bands at 1 k-point): 32 s on 32 vCPUs (AMD EPYC).", "HSE06 single point (20 atoms, 4 k-points): 13 s on 32 vCPUs (AMD EPYC).", "HSE06+SOC single point (20 atoms, 4 k-points): 81 s on 32 vCPUs (AMD EPYC).", "Together these used 67 vCPU-minutes."]}}